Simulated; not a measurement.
{"film": "amorphous In–Ga–Zn oxide (In:Ga:Zn = 1:3:2)", "defect": "an oxygen vacancy", "method": "Plane-wave PAW DFT in VASP 6.6.1, with the potentials In_d, Ga_d_GW, Zn, O and H, at 450 eV, in a periodic amorphous cell of about 72 metal atoms, made self-consistent at the one k-point (¼, ¼, ¼). Each run begins with a rough one in PBEsol, which in a charged cell gives a BRMIX warning, as it starts from neutral atoms. Every run is a single point at a structure that r²SCAN relaxed in our DFT code, in a cell that a learned potential had quenched. A defect's structure is a minimum from a search about one site. It needn't be the lowest there, nor its charge the stable one. The cell has one defect for about 100 O, and a uniform background cancels any charge. Its O are matched to the perfect film's by the least movement, which also names any vacant site, and a distance from the defect is from the nearest of that site and its H. r²SCAN and LAK are meta-GGAs, and HSE06 is a screened hybrid. A quadrupole coupling, as NMR sees it, is C_Q = eQV_zz/h, where V_zz is the largest principal value in size of the electric field gradient at the nucleus, with the atoms at rest and no spin. η is that tensor's asymmetry, from 0 to 1, and near 1 the sign of C_Q means little. Q is 2.85783 for ²H, −25.58 for ¹⁷O, 772 for ¹¹⁵In, 107 for ⁷¹Ga and 122 for ⁶⁷Zn, in mb (Pyykkö, Mol. Phys. 116, 1328, 2018), the last good to 8%. The cores are frozen, so their polarisation is left out. The atoms described are any H, any hydroxyl's O, the nearest metal to any H on metal and, where electrons are trapped, the nearby metal or pair of metals whose spheres gain most s electrons in r²SCAN. Beside an H, those must also match the metals that hold the electrons in our DFT code. If that leaves no O or no metal, the most changed one is added, which is that within 4 Å whose 1s level the defect moves most, up or down. In, Ga and Zn count as bonded to O within 2.65, 2.35 and 2.5 Å, and to H within 2.45, 2.2 and 2.25, and H to O within 1.3.", "film's_making": "The film is modelled by 8 cubic, periodic and stoichiometric cells of 168 atoms, with no surface and no hydrogen of their own. A learned potential cooled each from a melt, at 10 K/ps from 1,900 to 700 K, at no pressure. r²SCAN relaxed the cells to zero pressure, though a cube keeps a shear stress of about 1 GPa, and aged them: it put a vacancy (neutral, and +2) or a proton at each O, or a hydride beside each metal atom, relaxed, undid that and relaxed again, and kept any form that was over 0.04 eV lower with no O–O or metal–metal bond. A wider search can still find lower ones. A sputtered or ALD film isn't made so, and its structure may differ.", "known_errors": "Against PySCF's r²SCAN with all electrons in 11 small molecules, the gradients at In, Ga and Zn were on average 10 to 12% too small with the usual potentials, and 2 to 4% with semicore ones, which free the next s and p shells. With either they were about 4% too small at O, and 3% too large at H. In four cells of amorphous InGaZnO₄, semicore potentials raised In's by 10%, Ga's by 9% and Zn's by 4%. No value here is corrected for that. In five defects' cells with the usual potentials, a cutoff of 600 eV or four k-points moved an element's in r²SCAN by under 1% on average. No larger cell was tried, and no second code has repeated a film.", "lab_check": "Against seven measured couplings of Zn, Ga and O in crystalline oxides and hydroxides, r²SCAN's median miss was 20%, which misses our bar of 15%, LAK's 20% and HSE06's 18%. r²SCAN's were 20 to 26% too small at three Ga, 43% at the one Zn, and up to 17% too large at three O. With semicore potentials, which we tried afterwards, its median miss was 18%. We found none at In or H, or in a film.", "series": "Quadrupole couplings: oxygen vacancies in amorphous In–Ga–Zn oxide (In:Ga:Zn = 1:3:2)", "cell": {"name": "cell 1, site 112", "atoms_with_no_defect": "In12 Ga36 Zn24 O96", "side_Å": 12.82, "film's_density_g/cm³": 5.48}, "charge": "+2", "metals_about_the_vacant_site_in_the_perfect_film": "Ga2Zn", "atoms_within_4_Å_of_the_defect_or_described_below,_by_their_numbers_in_this_cell,_xyz_in_Å": "the vacant site: 0.00 0.00 0.00; Ga 28: -0.87 0.05 2.14; Zn 68: 2.01 -1.80 -0.07; O 162: 0.87 -0.24 2.55; O 112: 0.44 -2.90 0.01; O 95: 2.42 -0.74 -1.57; O 88: -1.69 -1.55 1.96; O 73: -0.65 2.87 -0.97; O 146: -0.38 0.90 -3.00; Ga 26: -1.64 1.79 -2.03; O 92: -2.07 -2.04 -1.35; O 158: -1.68 1.63 2.20; Ga 22: -0.53 -3.02 -1.56; Zn 70: -1.77 2.93 0.67; O 74: -2.96 1.75 -0.81; Zn 51: -2.86 -2.16 0.45; Ga 44: -0.46 -0.76 -3.74; Ga 38: 0.80 3.79 -0.40; O 147: 0.31 -2.36 -3.13", "about_this_form": ["The perfect film here is a lower form of the cell, to which the search for this defect led."], "nuclei": [{"nucleus": "¹⁷O of atom 162", "is": "the most changed O within 4 Å", "neighbours_(and_how_many_O_each_metal_has)": "Ga at 1.81 Å (3 O), Ga at 1.90 Å (4 O), Zn at 2.09 Å (4 O)", "from_the_defect_Å": 2.7, "in_the_perfect_film": "Ga at 1.85 Å (4 O), Ga at 1.87 Å (4 O), Zn at 2.02 Å (4 O)", "moved_from_there_Å": 0.09, "in_the_perfect_film_in_r²SCAN": {"C_Q_MHz": 4.44, "η": 0.18}, "C_Q_MHz": {"r²SCAN": 4.4, "LAK": 4.15, "HSE06": 4.54}, "η": {"r²SCAN": 0.63, "LAK": 0.64, "HSE06": 0.62}}, {"nucleus": "⁷¹Ga of atom 28", "is": "the most changed metal within 4 Å", "neighbours": "O at 1.77, 1.80 and 1.81 Å; nearest metal Ga at 2.83 Å", "from_the_defect_Å": 2.32, "in_the_perfect_film": "O at 1.83, 1.84, 1.87 and 1.87 Å; nearest metal Ga at 3.01 Å", "moved_from_there_Å": 0.49, "in_the_perfect_film_in_r²SCAN": {"C_Q_MHz": 9.0, "η": 0.9}, "C_Q_MHz": {"r²SCAN": 63.5, "LAK": 63.5, "HSE06": 65.6}, "η": {"r²SCAN": 0.22, "LAK": 0.21, "HSE06": 0.23}}], "other_atoms_within_4_Å": {"columns": "the atom (and its neighbours), its distance from the defect in Å, C_Q in MHz in the perfect film in r²SCAN, the same here in r²SCAN, LAK and HSE06, and η here in r²SCAN", "rows": ["Zn 68 (3 O, was 4 O) 2.70 21.5 52.5 53.6 53.3 0.14", "O 112 (Ga2Zn) 2.93 5.32 5.47 5.00 5.68 0.34", "O 95 (In2Zn) 2.98 5.30 4.44 4.12 4.59 0.15", "O 88 (Ga2Zn) 3.02 3.70 4.80 4.63 4.93 0.74", "O 73 (Ga2Zn) 3.10 -3.24 -4.50 -4.12 -4.73 0.85", "O 146 (Ga2Zn) 3.16 5.61 5.42 5.17 5.51 0.80", "Ga 26 (4 O) 3.16 14.1 31.3 31.4 32.7 0.84", "O 92 (InGaZn) 3.21 4.26 4.20 3.84 4.40 0.50", "O 158 (InGaZn) 3.21 5.42 6.38 6.07 6.57 0.33", "Ga 22 (4 O) 3.43 12.2 -9.2 -9.2 9.6 0.98", "Zn 70 (5 O) 3.49 6.8 8.9 9.1 9.3 0.43", "O 74 (Ga2Zn) 3.53 5.15 5.20 4.83 5.39 0.37", "Zn 51 (5 O) 3.61 8.1 5.2 5.3 5.3 0.84", "Ga 44 (4 O) 3.84 -14.2 -14.1 -14.1 -14.7 0.66", "Ga 38 (4 O) 3.89 -23.0 -24.5 -24.6 -25.7 0.34", "O 147 (In2Ga2) 3.93 2.52 2.90 2.73 3.04 0.57"]}, "run_times": ["r²SCAN ground state, with core levels and field gradients, in VASP, 2 runs (167 to 168 atoms): 745 to 902 s each on 16 vCPUs (AMD EPYC).", "LAK ground state, with core levels and field gradients, in VASP (167 atoms): 726 s on 16 vCPUs (AMD EPYC).", "HSE06 ground state, with core levels and field gradients, in VASP (167 atoms): 2,659 s on 16 vCPUs (AMD EPYC)."]}